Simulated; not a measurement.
{"formula": "LiScOS", "space_group": "P2_1/c", "property": "effective masses", "method": {"name": "r²SCAN without spin–orbit coupling or phonons, as the bare bands' conductivity masses, averaged over each edge's carriers at 300 K", "program": "The DFT code and BoltzTraP2 26.3.1", "known_error": "In our tests against HSE06 with spin–orbit coupling, r²SCAN's mean masses were 8% off for the electrons of 12 semiconductors and 13% off for the holes of nine, which were mostly too light."}, "notes": ["A carrier's mass is the harmonic mean over directions.", "The distance to the next band is the least at one k-point, among the states within 0.1 eV of the edge.", "Coordinates of k are in the reciprocal axes of the conventional cell.", "The remaining notes are on the crystal's structure and ground state.", "The gap in r²SCAN is typically 20 to 30% too narrow, by our tests."], "structure": {"cell": {"a": 6.072, "b": 6.709, "c": 5.939, "beta": 100.35}, "sites": [["Li", "4e", 0.0785, 0.2403, 0.4151], ["Sc", "4e", 0.4785, 0.6229, 0.2744], ["O", "4e", 0.3687, 0.1483, 0.8882], ["S", "4e", 0.212, 0.6003, 0.864]], "relaxed_in": "r²SCAN", "starting_structure": "a calculated one from the Open Quantum Materials Database"}, "values": {"electron_mass_mₑ": 2.1, "electron_masses_by_direction_mₑ": {"along c": 1.4, "along b": 1.8, "normal to the bc plane": 5.9}, "electron_density_of_states_mass_mₑ": 3.4, "effective_density_of_conduction_states_at_300_K_per_cm3": 1.6e+20, "conduction_bottom_at": "near k = (0.36, 0, −0.4)", "distance_to_the_next_conduction_band_eV": 0.0, "hole_mass_mₑ": 1.3, "hole_masses_by_direction_mₑ": {"at 2° from [10−1]": 0.62, "along b": 2.1, "along [101]": 5.4}, "hole_density_of_states_mass_mₑ": 2.0, "effective_density_of_valence_states_at_300_K_per_cm3": 7e+19, "valence_top_at": "Γ", "distance_to_the_next_valence_band_eV": 0.21}, "ground_state": {"method": "r²SCAN", "program": "dft", "energy_above_hull_meV_per_atom": 65, "magnetic_order": "none"}, "run_times": {"this_property": ["r²SCAN single point with band energies, 5 runs (16 atoms, 36 k-points): from 5 s (bands at 73 k-points) to 18 s (bands at 292 k-points) on 16 vCPUs (Intel Xeon), summing to 55 s.", "r²SCAN single point with band energies (16 atoms, 36 k-points, bands at 19 k-points): 9 s on 4 vCPUs (Intel Xeon).", "BoltzTraP2, band interpolation and Boltzmann transport (16 atoms, 5 bands, 605 irreducible k-points): 36 s on 4 vCPUs (Intel Xeon).", "Together these used 18 vCPU-minutes."]}}